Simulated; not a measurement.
{"formula": "Y3BiO7", "space_group": "P-1", "property": "Seebeck coefficient against doping and temperature", "of": {"carriers": "holes"}, "method": {"name": "Boltzmann equation at a constant relaxation time, on HSE06's bands with spin–orbit coupling, as our own script fitted them to its levels and r²SCAN's", "program": "The DFT code and BoltzTraP2 26.3.1"}, "notes": ["BoltzTraP2 interpolated the bands from 190 k-points that symmetry leaves distinct, and misses further points near the edges by about 2 meV.", "Each mass is that of one parabolic band with as many holes and the same conductivity or Seebeck coefficient.", "The values without an axis are for grains of all orientations side by side. In so low a symmetry the axes are the conductivity's principal ones, which are found anew at each doping and temperature.", "While one sign of carrier conducts, the coefficient depends on how the relaxation time changes with energy, and not on its length. The second set of values has scattering in proportion to the density of states, which in doped crystals missed measurements by more, nearly always falling short, and sometimes had the wrong sign.", "Doping only moves the Fermi level in the static crystal's bands, which is crude at 10²¹ per cm³. Phonon drag and polarons are left out, and whether the crystal can be so doped or so heated isn't calculated.", "The remaining notes are on the crystal's structure and ground state.", "The gap in r²SCAN is typically 20 to 30% too narrow, by our tests."], "caution": "Some of these results are doubtful; see the notes after them.", "values": {"net_doping_per_cm3": [1e+18, 1e+19, 1e+20, 1e+21], "seebeck_coefficient_microvolt_per_K": {"300 K": [678, 480, 286, 120], "600 K": [768, 570, 372, 181], "900 K": [810, 612, 413, 217]}, "seebeck_coefficient_with_scattering_by_density_of_states_microvolt_per_K": {"300 K": [605, 407, 213, 52], "600 K": [706, 507, 310, 124], "900 K": [763, 565, 367, 175]}, "seebeck_coefficient_by_axis_microvolt_per_K": {"best conducting": {"300 K": [672, 474, 280, 130], "600 K": [772, 574, 377, 185], "900 K": [808, 609, 411, 213]}, "second": {"300 K": [689, 491, 296, 108], "600 K": [761, 563, 365, 172], "900 K": [807, 609, 411, 216]}, "third": {"300 K": [671, 473, 279, 119], "600 K": [770, 572, 375, 186], "900 K": [822, 623, 426, 232]}}, "conductivity_over_relaxation_time_1e18_per_ohm_m_s": {"300 K": [0.0086, 0.085, 0.83, 6.4], "600 K": [0.0052, 0.052, 0.51, 4.4], "900 K": [0.0036, 0.036, 0.36, 3.2]}, "conductivity_over_relaxation_time_by_axis_1e18_per_ohm_m_s": {"best conducting": {"300 K": [0.012, 0.12, 1.2, 9.1], "600 K": [0.0074, 0.074, 0.73, 6.5], "900 K": [0.0052, 0.052, 0.51, 4.7]}, "second": {"300 K": [0.0092, 0.092, 0.89, 7.1], "600 K": [0.0056, 0.056, 0.55, 4.6], "900 K": [0.0038, 0.038, 0.38, 3.4]}, "third": {"300 K": [0.0043, 0.042, 0.41, 3.0], "600 K": [0.0025, 0.025, 0.25, 2.1], "900 K": [0.0018, 0.018, 0.18, 1.6]}}, "fermi_level_below_the_valence_band_top_eV": {"300 K": [-0.14, -0.08, -0.02, 0.06], "600 K": [-0.36, -0.24, -0.12, 0.01], "900 K": [-0.59, -0.41, -0.23, -0.04]}, "conductivity_mass_in_electron_masses": {"300 K": [3.3, 3.3, 3.4, 4.4], "600 K": [5.5, 5.5, 5.6, 6.4], "900 K": [7.8, 7.8, 7.9, 8.7]}, "seebeck_mass_in_electron_masses": {"300 K": [4.2, 4.2, 4.2, 4.5], "600 K": [4.2, 4.2, 4.2, 4.1], "900 K": [3.9, 3.9, 3.9, 3.7]}, "highest_power_factor_over_relaxation_time_1e10_W_per_m_K2_s": {"300 K": 9.8, "600 K": 14, "900 K": 15}, "doping_at_that_power_factor_per_cm3": {"300 K": 6e+20, "600 K": 9e+20, "900 K": 1e+21}, "seebeck_coefficient_at_that_power_factor_microvolt_per_K": {"300 K": 156, "600 K": 187, "900 K": 217}, "gap_of_these_bands_eV": 3.09}, "structure": {"cell": {"a": 6.497, "b": 6.488, "c": 7.643, "alpha": 73.1, "beta": 89.69, "gamma": 81.3}, "sites": [["Y", "2i", 0.2651, 0.4768, 0.3869], ["Y", "2i", 0.271, 0.4629, 0.8827], ["Y", "2i", 0.462, 0.9944, 0.2516], ["Bi", "1a", 0, 0, 0], ["Bi", "1b", 0, 0, 0.5], ["O", "2i", 0.0672, 0.6517, 0.6206], ["O", "2i", 0.0741, 0.6708, 0.0366], ["O", "2i", 0.1209, 0.9013, 0.2754], ["O", "2i", 0.2964, 0.0712, 0.5145], ["O", "2i", 0.2996, 0.0759, 0.9517], ["O", "2i", 0.4436, 0.3515, 0.1671], ["O", "2i", 0.4545, 0.3624, 0.6555]], "relaxed_in": "r²SCAN", "starting_structure": "a guess, made by putting other elements into another crystal's structure, and relaxing or resizing it with learned potentials"}, "ground_state": {"method": "r²SCAN", "program": "dft", "energy_above_hull_meV_per_atom": 0, "magnetic_order": "none"}, "notes_on_the_results": {"notes": ["The bands are r²SCAN's, corrected by a fit to HSE06's own levels at 40 k-points. Near the edges the fit misses a point that is left out of it by about 8 meV, on average.", "The bands have a gap of 3.09 eV, against a gap of 2.13 eV in r²SCAN with spin–orbit coupling.", "Within 0.3 eV of their top, the valence bands have maxima at a point near k = (−0.47, 0.12, 0.4) (2 valleys) and at the zone-boundary point k = (0.5, 0, −0.5) (one valley, 0.08 eV lower). Here k is in the reciprocal axes of the conventional cell. Valleys with a barrier of under 15 meV between them count as one.", "The highest power factor is sought among the dopings of 10¹⁷ to 10²¹ per cm³ that give the coefficient the carriers' own sign, and leave the Fermi level within 0.5 eV of the gap. At 900 K it is still rising at one of those limits.", "The remaining notes are on the crystal's structure and ground state.", "Learned potentials relaxed some other structures of this formula and put them higher, and DFT didn't calculate them, so one may still be lower."], "on_the_method": {"known_error": "In our only tests with gaps over 1 eV in r²SCAN, on three oxides and TiCoSb, whose gaps reach 2.2 eV, it fell short of all 14 measured coefficients, typically by a third."}}, "run_times": {"this_property": ["r²SCAN+SOC single point with band energies, 5 runs (22 atoms, 36 k-points): from 21 s (bands at 17 k-points) to 1.8 min (bands at 72 k-points) on 16 vCPUs (AMD EPYC), summing to 4.6 min.", "Gaussian-process model of a hybrid's correction to the bands, 3 runs: 2 s each on 4 vCPUs (AMD EPYC), summing to 6 s.", "HSE06+SOC single point with band energies, 4 runs (22 atoms, 18 k-points, light settings): from 97 s (bands at 6 k-points) to 2.8 min (bands at 9 k-points) on 32 vCPUs (AMD EPYC), summing to 8.5 min.", "BoltzTraP2, band interpolation and Boltzmann transport (22 atoms, 15 bands, 190 irreducible k-points): 3 s on 4 vCPUs (AMD EPYC).", "BoltzTraP2, band interpolation and search for valleys (22 atoms, 15 bands, 190 irreducible k-points): 2 s on 4 vCPUs (AMD EPYC).", "Together these used 5.8 vCPU-hours."]}}